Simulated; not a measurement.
{"material": "amorphous B₀.₆Zn₀.₄O₁.₃ on 4H-SiC", "family": "amorphous insulators on GaN and silicon carbide", "design": {"channel": "4H-SiC", "host": "B", "guest": "Zn", "share": 0.4, "nitrogen": 0}, "what": "one cell of amorphous B₀.₆Zn₀.₄O₁.₃", "formula": "Zn24B36O78", "method": "Quenched from the melt with the learned potential PET-MAD, which also gave the vibrations, and relaxed with its cell in r²SCAN (our DFT code). The gap with vibrations is from one snapshot, so its difference from the gap at rest is noisy. A gap is at Γ. It passes over one filled level for every 20 anions, and up to as many empty ones that are spread over fewer than ten atoms. The optical permittivity is from r²SCAN in VASP.", "check_against_measurements": {"summary": "Barriers for holes were compared with 18 photoemission values from three groups, mostly of simple oxides on GaN. A change of insulator within one group's values was 0.63 eV off, against 1.03 eV for predicting no change, but among the metal oxides alone it was hardly better than predicting no change. Barriers for electrons failed the same check (1.6 eV off, no better than no change), and oxynitrides, the interface's own dipole and the other properties are unchecked.", "properties": {"barrier for holes": {"bar": "missed, with an error in a change of 0.63 eV, where 0.5 was allowed and predicting no change gives 1.03", "least_change_taken_as_resolved": "0.65 eV"}}, "failed": {"barrier for electrons": "an error in a change of 1.63 eV, against a bar of 0.50 and 1.60 for predicting no change"}}, "known_limit": "Against 12 measured cases on GaN and SiC, ten of this method's conduction edges were within about 0.8 eV, as often high as low. MgO's was about 3 eV too low, and that of an oxide of Al and Ti 1.5 eV too high. So a change in the barrier for electrons between insulators was no better than predicting none.", "caveats": ["By our own rule, a cell is partly crystallised if its cations' strongest Bragg peak is over half a perfect crystal's. Glassy ones have 0.15 to 0.4 of it, and some lie between.", "The hybrid's gaps of these glasses can miss those of real films by about 2 eV either way. Silica's is 9.9 eV against a measured 8.9 (Afanas'ev and Stesmans, 2000), and MgO's barriers on GaN are 2.3 eV for holes and 0.1 for electrons, against a measured 1.2 and 2.8 (Supardan and colleagues, 2019)."], "quench_ps": 15.3, "partly_crystallised": false, "density_g_cm3": 3.214, "optical_permittivity_zz": 2.621, "gap_ev": {"r2scan": 3.73, "hse06": 5.058, "dielectric_dependent_pbe0": 7.181, "dielectric_dependent_pbe0_with_vibrations": 6.88}, "cations": {"B": {"anions_around": 3.139, "median_bond_angstrom": 1.381}, "Zn": {"anions_around": 4.208, "median_bond_angstrom": 2.007}}, "largest_force_left_ev_angstrom": 0.029, "structure_from_learned_potential": {"lattice_angstrom": [[11.858, 0.0, 0.0], [0.0, 11.858, 0.0], [0.0, 0.0, 11.858]], "sites_fractional": [["O", 0.2295, 0.6503, 0.4599], ["O", 0.8823, 0.0279, 0.8198], ["B", 0.2368, 0.1196, 0.4372], ["O", 0.5777, 0.6733, 0.2887], ["O", 0.2802, 0.6152, 0.7312], ["O", 0.7151, 0.7403, 0.8945], ["O", 0.9385, 0.491, 0.172], ["B", 0.6992, 0.8544, 0.9151], ["B", 0.1555, 0.9832, 0.2867], ["O", 0.9832, 0.9369, 0.5323], ["O", 0.9481, 0.9046, 0.9736], ["B", 0.859, 0.8752, 0.0443], ["B", 0.3761, 0.4892, 0.0067], ["O", 0.5378, 0.0555, 0.408], ["Zn", 0.5439, 0.2741, 0.8841], ["O", 0.3736, 0.8964, 0.0914], ["Zn", 0.367, 0.553, 0.4209], ["B", 0.003, 0.2316, 0.8687], ["O", 0.1484, 0.3312, 0.0053], ["B", 0.3265, 0.7138, 0.6989], ["O", 0.4234, 0.0289, 0.8414], ["Zn", 0.6034, 0.024, 0.5642], ["O", 0.0518, 0.9418, 0.2695], ["O", 0.0275, 0.902, 0.7866], ["B", 0.6708, 0.3827, 0.657], ["O", 0.1166, 0.3234, 0.2009], ["O", 0.665, 0.2008, 0.2185], ["O", 0.047, 0.6973, 0.8155], ["O", 0.8728, 0.62, 0.8823], ["B", 0.6713, 0.4876, 0.9923], ["Zn", 0.0687, 0.6106, 0.4494], ["O", 0.6393, 0.9194, 0.8441], ["O", 0.3747, 0.2639, 0.8783], ["B", 0.1685, 0.2599, 0.7378], ["O", 0.1709, 0.0436, 0.3849], ["O", 0.225, 0.358, 0.776], ["B", 0.4319, 0.0556, 0.7325], ["Zn", 0.345, 0.1089, 0.9478], ["B", 0.8179, 0.7154, 0.8458], ["B", 0.3141, 0.3546, 0.8525], ["O", 0.0137, 0.4992, 0.8183], ["O", 0.8672, 0.7866, 0.772], ["Zn", 0.4296, 0.6048, 0.8381], ["O", 0.128, 0.5032, 0.1108], ["B", 0.6781, 0.6788, 0.3418], ["B", 0.7623, 0.9836, 0.2969], ["O", 0.5251, 0.2947, 0.0511], ["Zn", 0.857, 0.4298, 0.8287], ["B", 0.1471, 0.2105, 0.0044], ["B", 0.2951, 0.3174, 0.4619], ["O", 0.778, 0.6482, 0.2918], ["B", 0.3261, 0.188, 0.6149], ["O", 0.8242, 0.9208, 0.3685], ["Zn", 0.3721, 0.9374, 0.5271], ["Zn", 0.6038, 0.1437, 0.0716], ["B", 0.2728, 0.7487, 0.4965], ["O", 0.2441, 0.9712, 0.2151], ["B", 0.2682, 0.887, 0.1382], ["O", 0.2297, 0.2313, 0.4069], ["O", 0.8528, 0.2588, 0.1781], ["O", 0.0591, 0.2454, 0.7689], ["Zn", 0.4385, 0.7614, 0.3276], ["O", 0.0614, 0.6496, 0.225], ["O", 0.9002, 0.2769, 0.882], ["O", 0.8196, 0.0759, 0.2517], ["O", 0.6926, 0.7221, 0.4506], ["O", 0.8765, 0.1538, 0.5845], ["Zn", 0.9589, 0.0228, 0.3871], ["Zn", 0.1475, 0.5238, 0.7191], ["B", 0.7778, 0.18, 0.2193], ["B", 0.7698, 0.1905, 0.6257], ["O", 0.7695, 0.4297, 0.9811], ["O", 0.2904, 0.7814, 0.6086], ["Zn", 0.7207, 0.0652, 0.8309], ["B", 0.6352, 0.8111, 0.4947], ["O", 0.7308, 0.4721, 0.7321], ["O", 0.4686, 0.5852, 0.537], ["O", 0.5998, 0.5034, 0.9027], ["O", 0.3411, 0.4595, 0.8994], ["B", 0.4426, 0.3246, 0.1213], ["Zn", 0.5478, 0.842, 0.7301], ["B", 0.9422, 0.2253, 0.5114], ["O", 0.5498, 0.8592, 0.4274], ["O", 0.6468, 0.5336, 0.0969], ["O", 0.199, 0.7986, 0.1175], ["O", 0.2162, 0.184, 0.6701], ["Zn", 0.8774, 0.7728, 0.3241], ["B", 0.4424, 0.963, 0.1597], ["B", 0.9929, 0.7856, 0.7504], ["Zn", 0.8086, 0.2742, 0.0171], ["O", 0.5905, 0.3552, 0.7558], ["O", 0.3011, 0.4091, 0.3954], ["O", 0.0027, 0.4462, 0.3995], ["Zn", 0.7909, 0.5448, 0.1673], ["Zn", 0.0435, 0.817, 0.1568], ["O", 0.308, 0.0915, 0.522], ["O", 0.6536, 0.8595, 0.5959], ["B", 0.5574, 0.9518, 0.3428], ["O", 0.5411, 0.549, 0.7224], ["B", 0.1289, 0.3852, 0.1035], ["O", 0.7462, 0.2996, 0.6169], ["O", 0.984, 0.32, 0.5587], ["Zn", 0.5062, 0.6026, 0.156], ["Zn", 0.2652, 0.3177, 0.2578], ["O", 0.0539, 0.166, 0.9517], ["O", 0.4148, 0.5954, 0.0154], ["O", 0.4778, 0.0658, 0.1294], ["O", 0.3686, 0.6243, 0.2609], ["O", 0.4682, 0.9717, 0.6552], ["Zn", 0.9695, 0.3307, 0.2834], ["O", 0.4185, 0.7508, 0.7609], ["B", 0.0206, 0.4192, 0.5103], ["O", 0.3448, 0.295, 0.5596], ["O", 0.4649, 0.9184, 0.2646], ["Zn", 0.9407, 0.0098, 0.6668], ["B", 0.9829, 0.6062, 0.8402], ["O", 0.3149, 0.8282, 0.4224], ["O", 0.0154, 0.7648, 0.6331], ["O", 0.3712, 0.4166, 0.0987], ["B", 0.9953, 0.8208, 0.5358], ["Zn", 0.5194, 0.1625, 0.287], ["O", 0.0753, 0.4981, 0.5738], ["O", 0.8841, 0.8202, 0.1407], ["O", 0.6542, 0.9605, 0.2716], ["O", 0.9591, 0.1908, 0.4045], ["O", 0.4177, 0.1585, 0.6829], ["O", 0.6823, 0.1792, 0.9387], ["O", 0.2322, 0.1497, 0.0449], ["O", 0.7504, 0.9018, 0.009], ["O", 0.9931, 0.7558, 0.438], ["B", 0.9505, 0.9452, 0.8641], ["O", 0.7006, 0.1071, 0.667], ["B", 0.0353, 0.5499, 0.1714], ["B", 0.5363, 0.5239, 0.6039], ["B", 0.6177, 0.475, 0.7863], ["O", 0.6073, 0.4384, 0.5709], ["Zn", 0.2269, 0.6525, 0.1994], ["O", 0.4186, 0.2741, 0.2236]]}, "structure_after_r2scan": {"lattice_angstrom": [[12.071, -0.166, -0.185], [-0.166, 12.007, -0.088], [-0.185, -0.088, 11.436]], "sites_fractional": [["O", 0.2315, 0.6507, 0.4521], ["O", 0.8916, 0.0221, 0.8332], ["B", 0.2431, 0.1125, 0.4267], ["O", 0.5809, 0.6662, 0.293], ["O", 0.2761, 0.6213, 0.7347], ["O", 0.7091, 0.7392, 0.8607], ["O", 0.938, 0.5099, 0.1558], ["B", 0.6989, 0.844, 0.9113], ["B", 0.1473, 0.9832, 0.2769], ["O", 0.9839, 0.9464, 0.5373], ["O", 0.9472, 0.8918, 0.9869], ["B", 0.8603, 0.8526, 0.0527], ["B", 0.3873, 0.4863, 0.9984], ["O", 0.5385, 0.0577, 0.4103], ["Zn", 0.4909, 0.2605, 0.8444], ["O", 0.359, 0.8887, 0.0822], ["Zn", 0.3593, 0.5446, 0.4082], ["B", 0.0133, 0.2276, 0.8691], ["O", 0.1581, 0.3486, 0.0067], ["B", 0.3233, 0.718, 0.7016], ["O", 0.4641, 0.0864, 0.8558], ["Zn", 0.5998, 0.0293, 0.5696], ["O", 0.0411, 0.9515, 0.2585], ["O", 0.0329, 0.8997, 0.8007], ["B", 0.6644, 0.3725, 0.6484], ["O", 0.1116, 0.3357, 0.2014], ["O", 0.6671, 0.215, 0.2238], ["O", 0.0424, 0.6952, 0.8166], ["O", 0.8631, 0.6215, 0.867], ["B", 0.6783, 0.4713, 0.9974], ["Zn", 0.0661, 0.6236, 0.4371], ["O", 0.6363, 0.9206, 0.8582], ["O", 0.3274, 0.2593, 0.8765], ["B", 0.1615, 0.258, 0.7247], ["O", 0.1754, 0.0306, 0.3843], ["O", 0.2031, 0.3651, 0.7634], ["B", 0.4423, 0.0787, 0.7396], ["Zn", 0.3673, 0.1327, 0.9893], ["B", 0.8145, 0.7156, 0.8249], ["B", 0.2866, 0.3578, 0.8494], ["O", 0.0057, 0.5012, 0.823], ["O", 0.8723, 0.788, 0.76], ["Zn", 0.4346, 0.6016, 0.8274], ["O", 0.1283, 0.5165, 0.1154], ["B", 0.6762, 0.6722, 0.3577], ["B", 0.7558, 0.9965, 0.299], ["O", 0.5086, 0.2668, 0.0263], ["Zn", 0.856, 0.4238, 0.8289], ["B", 0.1584, 0.2304, 0.0165], ["B", 0.2968, 0.3132, 0.4381], ["O", 0.7763, 0.6411, 0.3161], ["B", 0.3254, 0.1955, 0.6043], ["O", 0.8133, 0.9265, 0.3675], ["Zn", 0.3603, 0.9388, 0.54], ["Zn", 0.6054, 0.135, 0.0723], ["B", 0.2774, 0.7473, 0.4921], ["O", 0.2309, 0.9686, 0.201], ["B", 0.2571, 0.8792, 0.1308], ["O", 0.2399, 0.2176, 0.3818], ["O", 0.8551, 0.2693, 0.1946], ["O", 0.0603, 0.2206, 0.7603], ["Zn", 0.4463, 0.7602, 0.321], ["O", 0.0689, 0.6478, 0.2486], ["O", 0.9172, 0.2766, 0.8849], ["O", 0.8158, 0.0928, 0.2721], ["O", 0.6836, 0.7211, 0.4699], ["O", 0.8777, 0.162, 0.5967], ["Zn", 0.9562, 0.0271, 0.3878], ["Zn", 0.1379, 0.5372, 0.723], ["B", 0.7772, 0.1943, 0.2318], ["B", 0.7692, 0.1895, 0.6294], ["O", 0.7748, 0.4189, 0.9816], ["O", 0.2845, 0.7855, 0.6102], ["Zn", 0.7318, 0.0595, 0.8454], ["B", 0.6335, 0.8177, 0.497], ["O", 0.7256, 0.459, 0.7278], ["O", 0.4619, 0.5705, 0.5323], ["O", 0.6052, 0.4893, 0.9065], ["O", 0.3349, 0.457, 0.8927], ["B", 0.4535, 0.3173, 0.1124], ["Zn", 0.5432, 0.85, 0.7363], ["B", 0.9448, 0.234, 0.5259], ["O", 0.5645, 0.8621, 0.4109], ["O", 0.6534, 0.513, 0.1074], ["O", 0.1902, 0.7873, 0.1178], ["O", 0.2163, 0.1913, 0.6538], ["Zn", 0.863, 0.7797, 0.3274], ["B", 0.4337, 0.958, 0.1463], ["B", 0.997, 0.788, 0.7514], ["Zn", 0.8235, 0.2702, 0.0226], ["O", 0.5912, 0.3403, 0.7556], ["O", 0.296, 0.401, 0.3685], ["O", 0.989, 0.4492, 0.3969], ["Zn", 0.7933, 0.5428, 0.1849], ["Zn", 0.0432, 0.8044, 0.1744], ["O", 0.3146, 0.0935, 0.5175], ["O", 0.6417, 0.8719, 0.6015], ["B", 0.5582, 0.9582, 0.3346], ["O", 0.5376, 0.5303, 0.7217], ["B", 0.1284, 0.4007, 0.1072], ["O", 0.7341, 0.2907, 0.6022], ["O", 0.9728, 0.3373, 0.5699], ["Zn", 0.5147, 0.588, 0.1565], ["Zn", 0.2674, 0.2828, 0.2236], ["O", 0.0742, 0.1746, 0.958], ["O", 0.4277, 0.5918, 0.0054], ["O", 0.4672, 0.0574, 0.1054], ["O", 0.3739, 0.6238, 0.2532], ["O", 0.461, 0.9844, 0.6706], ["Zn", 0.9798, 0.32, 0.2964], ["O", 0.4216, 0.7507, 0.7594], ["B", 0.0076, 0.4337, 0.5129], ["O", 0.3454, 0.2975, 0.5429], ["O", 0.4644, 0.9205, 0.2547], ["Zn", 0.95, 0.0202, 0.6779], ["B", 0.9737, 0.6068, 0.8376], ["O", 0.3295, 0.8244, 0.4226], ["O", 0.027, 0.7749, 0.6322], ["O", 0.3984, 0.4171, 0.0936], ["B", 0.9996, 0.8322, 0.5354], ["Zn", 0.5345, 0.1789, 0.3046], ["O", 0.0611, 0.5195, 0.5726], ["O", 0.8859, 0.7957, 0.1511], ["O", 0.6497, 0.9806, 0.2604], ["O", 0.9771, 0.1922, 0.4226], ["O", 0.4164, 0.1744, 0.6815], ["O", 0.7253, 0.1482, 0.9795], ["O", 0.2406, 0.1821, 0.0803], ["O", 0.7531, 0.8691, 0.0162], ["O", 0.9932, 0.7712, 0.4315], ["B", 0.9548, 0.9381, 0.8769], ["O", 0.7056, 0.106, 0.6768], ["B", 0.0353, 0.5586, 0.1771], ["B", 0.5292, 0.5091, 0.5979], ["B", 0.6172, 0.4589, 0.7878], ["O", 0.5969, 0.4253, 0.5614], ["Zn", 0.2311, 0.6465, 0.1953], ["O", 0.4351, 0.2725, 0.2207]]}, "run_times": ["r²SCAN and HSE06 on the channel's crystal in our DFT code (8 atoms): 8 s on 16 vCPUs (Intel Xeon).", "melt, quench and vibrations of the glass with PET-MAD, 6 runs (138 atoms): 1,757 to 4,021 s each on 4 vCPUs (AMD EPYC, Intel Xeon).", "r²SCAN relaxation of the glass in our DFT code, 6 runs (138 atoms): 434 to 750 s each on 16 vCPUs (Intel Xeon).", "levels of the glass in our DFT code, once with HSE06 and twice with dielectric-dependent PBE0, 6 runs (138 atoms): 511 to 1,264 s each on 16 vCPUs (Intel Xeon).", "melt and quench of the insulator on the channel with PET-MAD, 10 runs (302 atoms): 878 to 2,136 s each on 16 vCPUs (AMD EPYC, Intel Xeon).", "r²SCAN relaxation of the stack in our DFT code, 10 runs (398 atoms): 203 to 544 s each on 16 vCPUs (Intel Xeon)."]}